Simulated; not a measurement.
{"material": "amorphous Si₃N₄", "defect": "V in place of Si", "method": "These results are calculated by density functional theory, in the hybrid HSE06 unless a key names another functional. The film is modelled by 6 periodic cells, with no surface, which were chosen from 32 for a low energy, a wide gap and few dangling bonds. First learned NEP potentials quenched them from the melt at about 20 K/ps and a chosen density, with springs against gas molecules, and the learned PET-MAD-S 1.6 annealed those. r²SCAN then aged each by keeping whichever of over 100 local disturbances lowered it, and r²SCAN+rVV10 relaxed it to zero stress. Plain r²SCAN then relaxed its atoms once more. Each site is a random Si atom of a cell. The film only relaxes about the defect, and isn't melted or annealed with it, so an impurity that was there during growth may be bonded otherwise. Our plane-wave PAW DFT code relaxed each charge at fixed volume and spin, first in r²SCAN (500 eV) from distorted starts and from the neighbouring charges' structures, and then in HSE06 (450 eV) from the best of those, at Γ. Spin–orbit coupling and zero-point motion are left out. Charged cells have Kumagai and Oba's correction, and vertical levels that of Gake et al., both in our own code, with the film's dielectric constants from perturbation theory in r²SCAN, at Γ in one to three of its cells.", "known_error": "In our tests, mostly on vacancies, H and main-group guests in oxides and nitrides, a site's thermodynamic level in HSE06 moved by 0.05 eV in VASP at the same structures (root mean square), by 0.2 in a cell four times as large, and by 0.2 with 60% more starts, which moved a mean of six sites by 0.1. Most hardly moved, and a few by 1 eV or more. Those starts moved HSE06's vertical levels by 0.4 eV, and formation energies in both HSE06 and r²SCAN by 0.2, apart from two sites in Si₃N₄. Where we compared them, HSE06's gaps of such cells lay from about 1.5 eV under measured ones (SiO₂ and AlN) to about 1 over (Nb₂O₅), so whether a level near an edge is in a real film's gap isn't settled.", "check_against_measurements": "We found no measured level of an identified defect in an amorphous nitride. In HSE06, eleven vertical levels in amorphous oxides were 0.9 eV from measured absorption, photoemission and detrapping energies (root mean square), which misses our bar of 0.6, though an absorption also has the attraction that these leave out. The error in a change was 1.2 eV, against 2.1 for predicting none. HSE06's thermodynamic levels in two silicate glasses failed against redox potentials in melts: under 80% of pairs were in order, and changes were worse than predicting none. A melt compensates each charge and these cells don't, and the errors follow the defect's charge, by about 1 eV for each unit.", "definitions": "A level is the Fermi level at which two relaxed charges are equal in energy, whatever barrier lies between them. A vertical level keeps the atoms of its first charge, and has no attraction between electron and hole. Each method's edges are its own highest filled and lowest empty levels of the same cell with nothing added. They can be tail states, and they and the film's own traps can lie on the miscoordinated atoms that a fast quench leaves. U is the level at which a charge gains an electron less that at which it loses one. It is given only at sites where every carrier is on or beside the defect, and the spin on the V changes in both steps with no bond between anions made or broken, so its mean needn't be the difference of the mean levels. A carrier counts as spread if under about half of it lies in a sphere of 15 atoms' volume. So small a cell can't hold a shallow, hydrogen-like state. A state with no unpaired electron is spin-restricted. Each method has its own state of each charge, which is the lowest that it found, except that one with a spread carrier has to be 0.7 eV lower to count, and one with a carrier trapped elsewhere 0.5 eV. Charges that weren't tried can be lower, as the film itself can trap further carriers. A bond is any contact within 0.45 Å of the covalent radii's sum that no third atom bridges at over 80°. Formation energies have the Fermi level at the method's own valence edge, and exchange atoms with bcc V and Si. They leave out what the glass itself gained, where undoing the defect shows a gain. If the V held all the change, its formal valence would be the charge plus 4. An atom's spin or share is that in its Voronoi cell.", "charges_tried": ["+1", "0", "−1", "−2"], "site": "5 of 6", "place_angstrom": [9.41, 7.81, 1.01], "bonds_of_the_Si_that_was_there_in_r2scan": "N at 1.69, N at 1.71, N at 1.78, N at 1.79 Å", "the_host_cells_atoms_by_number_of_bonds_in_r2scan": {"N": {"3": 62, "4": 2}, "Si": {"4": 46, "5": 2}}, "structure_before_relaxing_made_from_the_r2scan_host": {"lattice_angstrom": [[10.525, -0.231, 0.111], [-0.231, 10.888, -0.115], [0.111, -0.115, 10.634]], "positions_angstrom": {"N1": [6.14, 2.13, 5.63], "N2": [4.15, 8.65, 9.41], "N3": [0.0, 9.87, 6.11], "N4": [9.1, 1.1, 1.69], "N5": [2.66, 4.14, 2.03], "N6": [0.7, 3.73, 5.88], "N7": [0.6, 5.98, 2.21], "N8": [2.1, 9.37, 7.78], "N9": [10.3, 8.04, 4.06], "N10": [5.44, 8.87, 4.57], "N11": [0.12, 5.37, 7.87], "N12": [2.52, 6.54, 8.42], "N13": [10.25, 6.74, 10.46], "N14": [2.95, 8.1, 3.12], "N15": [2.86, 10.4, 5.28], "N16": [4.92, 2.4, 8.09], "N17": [0.61, 7.28, 6.35], "N18": [9.26, -0.08, 9.71], "N19": [9.66, 2.34, 9.97], "N20": [4.09, 3.38, 10.2], "N21": [3.01, 10.22, 1.38], "N22": [3.93, 6.18, 0.25], "N23": [1.98, 7.76, 0.43], "N24": [7.97, 9.68, 3.12], "N25": [8.22, 8.2, 5.68], "N26": [0.35, 0.19, 3.72], "N27": [6.12, 10.61, 1.55], "N28": [1.26, 1.12, 6.49], "N29": [5.15, 4.62, 6.05], "N30": [10.47, 2.83, 3.38], "N31": [7.03, 5.16, 3.85], "N32": [1.1, 1.26, 0.99], "N33": [8.49, 5.02, 9.68], "N34": [3.44, 2.35, 5.84], "N35": [2.41, 1.85, 3.49], "N36": [1.78, 5.57, 4.56], "N37": [8.13, 8.81, 0.47], "N38": [6.83, 9.54, 8.66], "N39": [6.42, 5.4, 0.99], "N40": [5.69, 7.95, 1.97], "N41": [5.95, 7.3, 7.39], "N42": [8.55, 3.98, 1.61], "N43": [3.24, 7.78, 5.89], "N44": [8.38, 3.35, 5.62], "N45": [6.32, 7.19, 10.03], "N46": [8.67, 6.76, 2.26], "N47": [4.72, 10.14, 7.23], "N48": [7.15, 2.58, 10.06], "N49": [4.84, 0.74, 3.73], "N50": [4.03, 1.66, 1.36], "N51": [7.44, 1.88, 3.26], "N52": [3.21, 0.65, 9.47], "N53": [7.64, 5.71, 6.67], "N54": [7.04, 10.66, 5.75], "N55": [5.97, 4.81, 8.76], "N56": [2.23, 3.36, 8.13], "N57": [9.67, 5.49, 4.77], "N58": [7.55, 1.21, 7.78], "N59": [4.93, 3.42, 3.47], "N60": [4.44, 6.27, 3.86], "N61": [1.66, 4.91, 10.36], "N62": [8.75, 7.65, 8.43], "N63": [0.15, 9.09, 1.59], "N64": [9.34, 1.27, 5.51], "Si65": [6.0, 5.54, 7.22], "Si66": [1.6, 10.38, 6.49], "Si67": [8.34, 9.19, 9.41], "Si68": [9.95, 9.41, 3.14], "Si69": [3.11, 4.68, 0.42], "Si70": [2.07, 8.8, 1.75], "Si71": [3.39, 1.04, 4.69], "Si72": [2.76, 0.76, 0.57], "Si73": [5.68, 3.25, 9.38], "Si74": [6.94, 5.61, 9.91], "Si75": [6.44, 10.62, 7.35], "Si76": [1.4, 4.75, 3.05], "Si77": [4.68, 0.23, 2.08], "Si78": [8.56, 3.54, 10.53], "Si79": [7.62, 5.35, 2.2], "Si80": [7.73, 0.42, 2.46], "Si81": [8.31, 1.43, 9.26], "Si82": [0.03, 0.45, 5.46], "Si83": [3.52, 10.02, 8.53], "Si84": [10.05, 1.04, 0.24], "Si85": [0.92, 6.4, 0.55], "Si86": [4.72, 7.88, 3.34], "Si87": [3.43, 2.38, 8.95], "Si88": [5.4, 6.75, 0.8], "Si89": [5.9, 2.08, 3.99], "Si90": [7.67, 7.37, 7.05], "Si91": [4.92, 2.91, 6.47], "Si92": [7.75, 1.63, 6.09], "Si93": [7.14, 9.31, 4.81], "Si94": [3.21, 7.25, 9.87], "Si95": [9.61, 6.15, 8.97], "Si96": [9.91, 2.84, 5.18], "Si97": [3.59, 2.8, 2.58], "Si98": [4.15, 9.3, 5.74], "Si99": [8.1, 4.95, 5.23], "Si100": [0.47, 5.53, 5.91], "Si101": [5.34, 4.91, 4.3], "Si102": [8.87, 2.61, 2.54], "Si103": [2.08, 7.7, 7.17], "Si104": [0.91, 1.52, 2.78], "Si105": [9.96, 6.51, 3.39], "Si106": [2.89, 6.87, 4.43], "Si107": [6.92, 9.07, 1.65], "Si108": [1.61, 4.97, 8.63], "Si109": [10.02, 8.13, 5.72], "Si110": [5.72, 8.21, 8.82], "Si111": [1.89, 2.71, 6.55], "V112": [9.41, 7.81, 1.01]}}, "gap_in_hse06_ev": 4.1, "gap_in_r2scan_ev": 3.12, "levels": [{"charges": "+1/0", "above_valence_edge_in_hse06_ev": 0.6, "below_conduction_edge_in_hse06_ev": 3.51, "above_valence_edge_in_r2scan_ev": 0.33}, {"charges": "0/−1", "above_valence_edge_in_hse06_ev": 2.21, "below_conduction_edge_in_hse06_ev": 1.9, "above_valence_edge_in_r2scan_ev": 1.86}, {"charges": "−1/−2", "above_valence_edge_in_hse06_ev": 3.48, "below_conduction_edge_in_hse06_ev": 0.63, "above_valence_edge_in_r2scan_ev": 2.79}], "vertical_levels": [{"from_charge": "+1", "to_charge": "0", "above_valence_edge_in_hse06_ev": 1.4, "below_conduction_edge_in_hse06_ev": 2.71}, {"from_charge": "0", "to_charge": "−1", "above_valence_edge_in_hse06_ev": 3.08, "below_conduction_edge_in_hse06_ev": 1.03}, {"from_charge": "−1", "to_charge": "0", "above_valence_edge_in_hse06_ev": 1.35, "below_conduction_edge_in_hse06_ev": 2.76}, {"from_charge": "−2", "to_charge": "−1", "above_valence_edge_in_hse06_ev": 2.27, "below_conduction_edge_in_hse06_ev": 1.83}], "u_by_charge_in_hse06_ev": {"0": 1.61, "−1": 1.27}, "states_in_hse06": [{"charge": "+1", "unpaired_electrons": 0, "lowest_of_the_charges_tried_at_fermi_levels": "below 0.60 eV", "formation_energy_in_r2scan_ev": 0.85, "correction_included_in_hse06_ev": 0.29, "bonds_of_the_added_V": "N at 1.72, N at 1.77, N at 1.82, N at 1.85 Å", "other_minima": [{"uncorrected_energy_over_this_in_hse06_ev": 0.3, "unpaired_electrons": 2, "carriers": "some trapped elsewhere in the film"}], "unpaired_electrons_tried_in_either_method": [0, 2], "starts": {"HSE06": 2, "r²SCAN": 15}, "largest_force_ev_per_angstrom": 0.013}, {"charge": "0", "unpaired_electrons": 1, "carriers": "on or beside the defect", "lowest_of_the_charges_tried_at_fermi_levels": "above 0.60 eV and below 2.21 eV", "formation_energy_in_r2scan_ev": 1.18, "bonds_of_the_added_V": "N at 1.78, N at 1.82, N at 1.91, N at 1.92 Å", "atoms_with_most_spin": [{"atom": "V112", "spin": 0.97}], "unpaired_electrons_tried_in_either_method": [1], "starts": {"HSE06": 1, "r²SCAN": 7}, "largest_force_ev_per_angstrom": 0.03, "relaxed_positions_of_atoms_that_moved_over_0.15_angstrom": {"N63": [0.28, 9.18, 1.61]}}, {"charge": "−1", "unpaired_electrons": 2, "carriers": "on or beside the defect", "lowest_of_the_charges_tried_at_fermi_levels": "above 2.21 eV and below 3.48 eV", "formation_energy_in_r2scan_ev": 3.03, "correction_included_in_hse06_ev": 0.12, "bonds_of_the_added_V": "N at 1.88, N at 1.90, N at 1.95, N at 2.02 Å", "atoms_with_most_spin": [{"atom": "V112", "spin": 1.76}], "unpaired_electrons_tried_in_either_method": [0, 2], "starts": {"HSE06": 1, "r²SCAN": 14}, "largest_force_ev_per_angstrom": 0.013, "relaxed_positions_of_atoms_that_moved_over_0.15_angstrom": {"N13": [10.39, 6.74, 10.31], "N37": [8.02, 8.96, 0.43], "N46": [8.56, 6.66, 2.38], "N63": [0.36, 9.22, 1.63]}}, {"charge": "−2", "unpaired_electrons": 3, "carriers": "on or beside the defect", "lowest_of_the_charges_tried_at_fermi_levels": "above 3.48 eV", "formation_energy_in_r2scan_ev": 5.82, "correction_included_in_hse06_ev": 0.67, "bonds_of_the_added_V": "N at 1.91, N at 1.97, N at 2.01, N at 2.08 Å", "atoms_with_most_spin": [{"atom": "V112", "spin": 2.11}, {"atom": "Si68", "spin": 0.32, "from_the_added_atom_angstrom": 2.5, "bonds": "N at 1.64, N at 1.69, N at 1.69 Å"}], "other_minima": [{"uncorrected_energy_over_this_in_hse06_ev": -0.26, "unpaired_electrons": 3, "carriers": "some trapped elsewhere in the film"}, {"uncorrected_energy_over_this_in_hse06_ev": 0.12, "unpaired_electrons": 1}], "unpaired_electrons_tried_in_either_method": [1, 3], "starts": {"HSE06": 3, "r²SCAN": 17}, "largest_force_ev_per_angstrom": 0.047, "relaxed_positions_of_atoms_that_moved_over_0.15_angstrom": {"N13": [10.4, 6.78, 10.33], "N21": [3.17, 10.23, 1.31], "N23": [2.13, 7.67, 0.45], "N24": [7.64, 9.75, 3.15], "N27": [6.08, 10.73, 1.44], "N37": [7.98, 8.95, 0.46], "N46": [8.56, 6.71, 2.39], "N63": [0.64, 9.26, 1.6], "Si68": [10.28, 9.37, 3.05], "Si70": [2.27, 8.8, 1.7], "V112": [9.52, 8.03, 1.11]}}]}